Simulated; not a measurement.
{"formula": "Pr5As2O10Cl", "space_group": "C2/m", "property": "infrared spectrum", "method": {"name": "r²SCAN, from the harmonic vibrations at Γ and the Born charges", "program": "our DFT code", "known_error": "In our tests of r²SCAN on 200 measured infrared and Raman lines of 41 crystals, half of the frequencies were within 1.6% and nine in ten within 7%, soft ones worst, but no intensity was compared with a measurement; none of those tests used our PAW files with 4f in the core."}, "notes": ["By symmetry, the optical modes are 14Ag + 10Bg, seen in Raman spectra alone; and 11Au + 16Bu, seen in infrared spectra alone.", "Only a few kinds of bond are examined in naming a mode's motion, so it may also stretch others.", "The lines are at their harmonic, transverse frequencies. Stability away from Γ wasn't calculated. Intensities are areas, averaged over directions and for a mole of the formula as it's written. A relative one has the largest as 100, and is null where symmetry forbids the line. Brackets give the direction of the field that is absorbed. Only the main shares of the kinetic energy are given.", "The remaining notes are on the crystal's structure and ground state.", "Pr is calculated as trivalent, with its 4f electrons held in the core, so their moment and levels are left out. Its PAW file is pslibrary's, regenerated with an added f projector that was set by agreement with VASP.", "Pr's filled 4f level can really lie above the anions' bands, and narrow the gap greatly.", "The gap in r²SCAN is usually too narrow, unless a real 4f level lies inside it."], "caution": "Some of these results are doubtful; see the notes after them.", "structure": {"cell": {"a": 12.607, "b": 5.738, "c": 9.162, "beta": 116.93}, "sites": [["Pr", "2a", 0, 0, 0], ["Pr", "4i", 0.2515, 0, 0.8687], ["Pr", "4i", 0.5023, 0, 0.2944], ["As", "4i", 0.2165, 0, 0.3901], ["O", "4i", 0.3574, 0, 0.3936], ["O", "8j", 0.1197, 0.2539, 0.9158], ["O", "8j", 0.143, 0.2322, 0.2485], ["Cl", "2c", 0, 0, 0.5]], "relaxed_in": "r²SCAN", "starting_structure": "a calculated one from the Materials Project"}, "values": {"infrared_active_lines": 27, "strongest_line_cm-1": 612, "its_intensity_km_per_mol": 1790, "total_intensity_km_per_mol": 13997, "highest_polar_longitudinal_frequency_cm-1": 763, "lines": [{"frequency_cm-1": 45, "symmetry": "Au (∥ b)", "relative_intensity": 12, "raman_active": false, "kinetic_energy": "Cl 57%, O 27%"}, {"frequency_cm-1": 53, "symmetry": "Bu (⊥ b)", "relative_intensity": 9, "raman_active": false, "kinetic_energy": "Cl 93%"}, {"frequency_cm-1": 85, "symmetry": "Bg", "relative_intensity": null, "raman_active": true, "kinetic_energy": "Pr 59%, As 30%"}, {"frequency_cm-1": 93, "symmetry": "Ag", "relative_intensity": null, "raman_active": true, "kinetic_energy": "Pr 67%, As 22%"}, {"frequency_cm-1": 108, "symmetry": "Bu (⊥ b)", "relative_intensity": 6, "raman_active": false, "kinetic_energy": "Pr 60%, Cl 23%"}, {"frequency_cm-1": 109, "symmetry": "Au (∥ b)", "relative_intensity": 0, "raman_active": false, "kinetic_energy": "Pr 83%"}, {"frequency_cm-1": 113, "symmetry": "Bu (⊥ b)", "relative_intensity": 2, "raman_active": false, "kinetic_energy": "Pr 90%"}, {"frequency_cm-1": 116, "symmetry": "Ag", "relative_intensity": null, "raman_active": true, "kinetic_energy": "Pr 95%"}, {"frequency_cm-1": 136, "symmetry": "Bg", "relative_intensity": null, "raman_active": true, "kinetic_energy": "As 45%, Pr 34%, O 21%"}, {"frequency_cm-1": 140, "symmetry": "Au (∥ b)", "relative_intensity": 0, "raman_active": false, "kinetic_energy": "Pr 42%, As 42%"}, {"frequency_cm-1": 143, "symmetry": "Bu (⊥ b)", "relative_intensity": 2, "raman_active": false, "kinetic_energy": "Pr 60%, Cl 36%"}, {"frequency_cm-1": 147, "symmetry": "Bu (⊥ b)", "relative_intensity": 5, "raman_active": false, "kinetic_energy": "Pr 58%, Cl 32%"}, {"frequency_cm-1": 153, "symmetry": "Ag", "relative_intensity": null, "raman_active": true, "kinetic_energy": "Pr 78%, As 18%"}, {"frequency_cm-1": 158, "symmetry": "Bg", "relative_intensity": null, "raman_active": true, "kinetic_energy": "Pr 72%, O 27%"}, {"frequency_cm-1": 162, "symmetry": "Au (∥ b)", "relative_intensity": 1, "raman_active": false, "kinetic_energy": "Pr 71%, O 15%"}, {"frequency_cm-1": 177, "symmetry": "Ag", "relative_intensity": null, "raman_active": true, "kinetic_energy": "As 46%, Pr 37%, O 17%", "motion": "shifts AsO₃ groups"}, {"frequency_cm-1": 180, "symmetry": "Bu (⊥ b)", "relative_intensity": 18, "raman_active": false, "kinetic_energy": "Pr 56%, O 23%, As 20%"}, {"frequency_cm-1": 194, "symmetry": "Bu (⊥ b)", "relative_intensity": 12, "raman_active": false, "kinetic_energy": "As 42%, Pr 41%"}, {"frequency_cm-1": 198, "symmetry": "Ag", "relative_intensity": null, "raman_active": true, "kinetic_energy": "Pr 71%, As 19%"}, {"frequency_cm-1": 201, "symmetry": "Bg", "relative_intensity": null, "raman_active": true, "kinetic_energy": "O 75%, Pr 25%", "motion": "turns AsO₃ groups"}, {"frequency_cm-1": 203, "symmetry": "Ag", "relative_intensity": null, "raman_active": true, "kinetic_energy": "Pr 43%, As 40%, O 18%", "motion": "shifts AsO₃ groups"}, {"frequency_cm-1": 208, "symmetry": "Au (∥ b)", "relative_intensity": 0, "raman_active": false, "kinetic_energy": "O 71%, Cl 20%", "motion": "turns AsO₃ groups"}, {"frequency_cm-1": 212, "symmetry": "Bu (⊥ b)", "relative_intensity": 16, "raman_active": false, "kinetic_energy": "Pr 63%, As 21%"}, {"frequency_cm-1": 241, "symmetry": "Ag", "relative_intensity": null, "raman_active": true, "kinetic_energy": "O 91%", "motion": "turns AsO₃ groups"}, {"frequency_cm-1": 256, "symmetry": "Au (∥ b)", "relative_intensity": 8, "raman_active": false, "kinetic_energy": "O 96%", "motion": "turns AsO₃ groups"}, {"frequency_cm-1": 261, "symmetry": "Bu (⊥ b)", "relative_intensity": 64, "raman_active": false, "kinetic_energy": "O 81%", "motion": "turns AsO₃ groups"}, {"frequency_cm-1": 263, "symmetry": "Bg", "relative_intensity": null, "raman_active": true, "kinetic_energy": "O 96%", "motion": "turns AsO₃ groups"}, {"frequency_cm-1": 297, "symmetry": "Au (∥ b)", "relative_intensity": 62, "raman_active": false, "kinetic_energy": "O 93%", "motion": "stretches Pr–O"}, {"frequency_cm-1": 309, "symmetry": "Au (∥ b)", "relative_intensity": 5, "raman_active": false, "kinetic_energy": "O 96%", "motion": "stretches Pr–O"}, {"frequency_cm-1": 319, "symmetry": "Bg", "relative_intensity": null, "raman_active": true, "kinetic_energy": "O 95%", "motion": "stretches Pr–O"}, {"frequency_cm-1": 332, "symmetry": "Bu (⊥ b)", "relative_intensity": 97, "raman_active": false, "kinetic_energy": "O 87%", "motion": "stretches Pr–O"}, {"frequency_cm-1": 333, "symmetry": "Bg", "relative_intensity": null, "raman_active": true, "kinetic_energy": "O 96%", "motion": "bends AsO₃ groups"}, {"frequency_cm-1": 333, "symmetry": "Au (∥ b)", "relative_intensity": 71, "raman_active": false, "kinetic_energy": "O 92%", "motion": "stretches Pr–O"}, {"frequency_cm-1": 367, "symmetry": "Ag", "relative_intensity": null, "raman_active": true, "kinetic_energy": "O 93%", "motion": "stretches Pr–O"}, {"frequency_cm-1": 368, "symmetry": "Bg", "relative_intensity": null, "raman_active": true, "kinetic_energy": "O 99%", "motion": "stretches Pr–O"}, {"frequency_cm-1": 381, "symmetry": "Ag", "relative_intensity": null, "raman_active": true, "kinetic_energy": "O 87%", "motion": "bends AsO₃ groups"}, {"frequency_cm-1": 389, "symmetry": "Au (∥ b)", "relative_intensity": 16, "raman_active": false, "kinetic_energy": "O 97%", "motion": "stretches Pr–O"}, {"frequency_cm-1": 400, "symmetry": "Bu (⊥ b)", "relative_intensity": 52, "raman_active": false, "kinetic_energy": "O 85%", "motion": "bends AsO₃ groups"}, {"frequency_cm-1": 420, "symmetry": "Bu (⊥ b)", "relative_intensity": 46, "raman_active": false, "kinetic_energy": "O 89%", "motion": "bends AsO₃ groups"}, {"frequency_cm-1": 430, "symmetry": "Bg", "relative_intensity": null, "raman_active": true, "kinetic_energy": "O 98%", "motion": "stretches Pr–O"}, {"frequency_cm-1": 453, "symmetry": "Ag", "relative_intensity": null, "raman_active": true, "kinetic_energy": "O 94%", "motion": "bends AsO₃ groups"}, {"frequency_cm-1": 475, "symmetry": "Bu (⊥ b)", "relative_intensity": 40, "raman_active": false, "kinetic_energy": "O 94%", "motion": "stretches Pr–O"}, {"frequency_cm-1": 512, "symmetry": "Ag", "relative_intensity": null, "raman_active": true, "kinetic_energy": "O 100%", "motion": "stretches Pr–O"}, {"frequency_cm-1": 539, "symmetry": "Bu (⊥ b)", "relative_intensity": 0, "raman_active": false, "kinetic_energy": "O 98%", "motion": "stretches Pr–O"}, {"frequency_cm-1": 546, "symmetry": "Ag", "relative_intensity": null, "raman_active": true, "kinetic_energy": "O 96%", "motion": "stretches Pr–O"}, {"frequency_cm-1": 556, "symmetry": "Au (∥ b)", "relative_intensity": 90, "raman_active": false, "kinetic_energy": "O 83%, As 17%", "motion": "stretches As–O antisymmetrically"}, {"frequency_cm-1": 565, "symmetry": "Bg", "relative_intensity": null, "raman_active": true, "kinetic_energy": "O 82%, As 18%", "motion": "stretches As–O antisymmetrically"}, {"frequency_cm-1": 612, "symmetry": "Bu (⊥ b)", "relative_intensity": 100, "raman_active": false, "kinetic_energy": "O 83%, As 17%", "motion": "stretches As–O antisymmetrically"}, {"frequency_cm-1": 638, "symmetry": "Ag", "relative_intensity": null, "raman_active": true, "kinetic_energy": "O 84%", "motion": "stretches As–O antisymmetrically"}, {"frequency_cm-1": 722, "symmetry": "Bu (⊥ b)", "relative_intensity": 45, "raman_active": false, "kinetic_energy": "O 91%", "motion": "stretches As–O symmetrically"}, {"frequency_cm-1": 753, "symmetry": "Ag", "relative_intensity": null, "raman_active": true, "kinetic_energy": "O 91%", "motion": "stretches As–O symmetrically"}]}, "ground_state": {"method": "r²SCAN", "program": "our DFT code", "energy_above_hull_meV_per_atom": 0, "magnetic_order_without_4f_moments": "none"}, "notes_on_the_results": {"notes": ["The second strongest line, at 332 cm⁻¹, is 97% as strong as the strongest, so a small error could make them change places.", "The Born charges, as means over directions and each element's atoms, are 4.02 for Pr, 2.67 for As, −2.40 for O and −1.48 for Cl. A line's dipole needn't follow from the mean Born charges, since their principal values run from 1.97 to 3.26 for As and from −3.95 to −1.10 for O."]}, "run_times": {"this_property": ["Our DFT code, r²SCAN DFPT Γ-point phonons, permittivity and Born charges with their ground state (18 atoms, 36 k-points, 96-point k-mesh for the field's response in a reduced basis): 14 min on 16 vCPUs (Intel Xeon)."]}}